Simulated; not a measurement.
{"formula": "Lu2ZnSe4", "space_group": "Fd-3m", "property": "relaxed structure and formation energy", "method": {"name": "r²SCAN+rVV10", "program": "dft"}, "notes": ["A learned potential took the relaxation's first steps, and DFT finished it. No distortion of lower symmetry was looked for, except any that an order of spins or orbitals brings, so the crystal may be unstable against one.", "The hull is built from a list of measured and predicted phases of these elements, in the same method. Most of those were relaxed by a learned potential and then loosely by DFT, which in a few left the potential's cell as it was.", "The formation energy is relative to hcp Lu (ferromagnetic in r²SCAN+rVV10, unlike the real metal; the moments lower that metal by about 25 meV per Lu atom), hcp Zn and trigonal Se."], "caution": "Some of these results are doubtful; see the notes after them.", "values": {"formation_energy_eV_per_atom": -1.704, "energy_above_hull_meV_per_atom": 29, "cohesive_energy_eV_per_atom": 4.8, "band_gap_eV": 0.61, "gap_is_direct": true, "least_direct_gap_eV": 0.61, "density_g_per_cm3": 6.86, "volume_Å3_per_atom": 25.29, "magnetic_order": "none", "dimensions_of_bonding": 3, "is_polar": false, "nearest_neighbours_Å": {"Zn–Se": 2.47, "Lu–Se": 2.78}, "neighbours": {"Zn": "4 Se at 2.47 Å [ZnSe₄ tetrahedron]", "Lu": "6 Se at 2.78 Å [LuSe₆ octahedron]", "Se": "1 Zn at 2.47 Å and 3 Lu at 2.78 Å"}, "shortest_distances_of_other_pairs_Å": {"Lu–Lu": 3.97}, "lowest_mixture_of_other_formulas": [{"formula": "Lu2Se3", "space_group": "Fddd", "share_of_atoms": 0.714, "formation_energy_eV_per_atom": -2.095, "structure_is_from": "the Materials Project"}, {"formula": "ZnSe", "space_group": "F-43m", "share_of_atoms": 0.286, "formation_energy_eV_per_atom": -0.828, "structure_is_from": "the Materials Project"}], "energy_above_that_mixture_meV_per_atom": 29}, "structure": {"origin_choice": 2, "cell": {"a": 11.23}, "sites": [["Zn", "8a", 0.125, 0.125, 0.125], ["Lu", "16d", 0.5, 0.5, 0.5], ["Se", "32e", 0.2522, 0.2522, 0.2522]], "relaxed_in": "r²SCAN+rVV10", "before_relaxation": {"source": "a guess, made by putting other elements into a known structure and scaling its cell", "space_group": "Fd-3m", "origin_choice": 2, "cell": {"a": 11.25}, "sites": [["Zn", "8a", 0.125, 0.125, 0.125], ["Lu", "16d", 0.5, 0.5, 0.5], ["Se", "32e", 0.2544, 0.2544, 0.2544]]}}, "notes_on_the_results": {"notes": ["With a gap as narrow as this crystal's, r²SCAN+rVV10 can put the wrong valley lowest, as it does in Ge.", "Through its 4 Se, Zn shares corners with 12 Lu. Through its 6 Se, Lu shares edges with 6 Lu, and corners with 6 Zn.", "Another structure of this formula, one built by analogy with a form of Lu₂ZnS₄, in space group Pnma, lies 4 meV per atom below the crystal, which counts as a tie, and has nearly the same volume.", "The relaxed crystal is itself among the listed phases, one built by analogy.", "No moments survive from a start with parallel spins.", "The band gap is direct, at Γ.", "At its size, the gap in r²SCAN+rVV10 is typically 20 to 40% too narrow, by our tests, and can be under half the real one."], "on_the_method": {"known_error": "On compounds with a large volume per atom in our tests, it missed measured formation enthalpies by 0.06 eV per atom and volumes by 1.7% on average. Its competing phases and elements may have used any of our builds. Put on one zero, their energies agreed within 0.13 meV per atom in nine of ten, but about one magnetic run in fifty ended in another state."}}, "run_times": {"relaxation_and_ground_state": ["The learned potential PET-MAD, first guess at the structure, which DFT may not use (14 atoms): 8 s on 4 vCPUs (Intel Xeon).", "r²SCAN+rVV10 single point, 3 runs (14 atoms): from 13 s (3×3×3 k-mesh, spin-polarised) to 16 s (128 k-points) on 4 vCPUs (Intel Xeon), summing to 44 s.", "r²SCAN+rVV10 relaxation (14 atoms, 4×4×4 k-mesh, 5 steps): 12 s on 16 vCPUs (Intel Xeon).", "r²SCAN+rVV10 single point with band energies (14 atoms, 4×4×4 k-mesh, bands at 32 k-points): 12 s on 16 vCPUs (Intel Xeon).", "r²SCAN+rVV10 single point with band energies (14 atoms, 4×4×4 k-mesh, bands at 2 k-points): 11 s on 4 vCPUs (Intel Xeon).", "Together these used 11 vCPU-minutes."]}}